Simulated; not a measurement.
{"formula": "MgV2O6", "space_group": "C2/m", "property": "quasiparticle band gap", "method": {"name": "G₀W₀ from r²SCAN with the DFT code's correction for the incomplete basis, without phonons or spin–orbit coupling", "program": "The DFT code, with the basis correction from", "known_error": "In our tests on 28 compounds of Ti, V or Cr, G₀W₀ from r²SCAN with the basis correction and the self-energy's diagonal alone missed 9 measured band gaps by 0.3 eV on average (by 6% in the median) and by 0.9 at worst, and was too wide in 7 and too narrow in 2. It lay from 0.27 eV below to 2.61 eV above the 19 measured optical gaps, which excitons can lower, and differed from them by 32% in the median. Spin–orbit coupling was included in 24 of those tests."}, "notes": ["Excitons absorb light below this gap: by some tens of meV in a covalent semiconductor, by up to several tenths of an eV in an oxide, and by 1 to 4 eV where molecular ions or separate groups, such as NO₂⁻ or VO₄³⁻, hold them.", "Coordinates of k are in the reciprocal axes of the conventional cell.", "The remaining notes are on the crystal's structure and ground state.", "A crystal with this formula and space group has been made, but this one began from another, predicted structure, and needn't have the same arrangement of atoms."], "caution": "The crystal's structure or ground state is in some doubt; see the notes after the results.", "structure": {"cell": {"a": 9.733, "b": 3.46, "c": 6.996, "beta": 98.61}, "sites": [["Mg", "2a", 0, 0, 0], ["V", "4i", 0.2523, 0, 0.6903], ["O", "4i", 0.1035, 0, 0.7694], ["O", "4i", 0.2217, 0, 0.392], ["O", "4i", 0.3791, 0, 0.8815]], "relaxed_in": "r²SCAN", "starting_structure": "a calculated one from the Alexandria database"}, "values": {"band_gap_eV": 4.59, "gap_type": "indirect", "valence_top_at": "zone-boundary point k = (0, 0, 0.5)", "conduction_bottom_at": "zone-boundary point k = (0.5, 0.5, 0)", "least_direct_gap_eV": 4.71, "least_direct_gap_at": "zone-boundary point k = (0.5, 0.5, 0)", "numerical_error_eV": 0.25, "quasiparticle_weight_at_valence_top": 0.73, "quasiparticle_weight_at_conduction_bottom": 0.73, "gap_between_the_same_states_in_r²SCAN_eV": 2.97, "gap_between_the_same_states_with_bare_exchange_eV": 15.4}, "ground_state": {"method": "r²SCAN", "program": "dft", "energy_above_hull_meV_per_atom": 19, "band_gap_eV": 2.97, "magnetic_order": "none"}, "notes_on_the_results": {"notes": ["On 48 k-points, with the screening and the empty bands cut off at 100 eV, G₀W₀'s gap is an unconverged 4.90 eV between the final edge states. Extrapolating the mesh, from 24 and 48 points, changes that by −0.01 eV. The DFT code's own correction for the incomplete basis, taken from two further runs on that finer mesh, one without it and one with it and with the program's own choice of bands and screening cutoff, changes it by −0.31 eV. The numerical error is about ±0.25 eV, mostly from the basis. The basis's share of that error isn't measured for this crystal, but is taken as 40% of the correction, and at least 0.25 eV.", "The compact d levels of V converge very slowly with the basis in GW, so where they form a band edge, the gap rests on the DFT code's correction for that basis, and may be off by a few tenths of an eV. Its accuracy isn't established for V, where the error may be larger.", "As is usual, this G₀W₀ takes only the self-energy's diagonal, and linearises the quasiparticle equation. The weights Z are from the runs without the basis correction.", "The DFT code gives the quasiparticle levels and their correction for the basis, and our own scripts extrapolate them in k-points and interpolate them onto a denser mesh of k-points.", "The remaining notes are on the crystal's structure and ground state.", "The crystal lies 19 meV per atom above another structure of this formula, one built by analogy with a form of NiV₂O₆, in space group C2/c.", "Another structure of this formula, a measured one (COD 1522587) in space group C2/m too but 13% smaller in volume, lies 6 meV per atom below the crystal."]}, "run_times": {"this_property": ["G₀W₀@r²SCAN quasiparticle energies with their ground state, 2 runs (9 atoms, 301 bands, 100 eV screening cutoff): 16 s (24 k-points) and 52 s (48 k-points) on 4 vCPUs (Intel Xeon).", "r²SCAN single point with band energies (9 atoms, 80 k-points, bands at 15 k-points): 5 s on 4 vCPUs (Intel Xeon).", "G₀W₀@r²SCAN quasiparticle energies without the basis correction, with their ground state (9 atoms, 48 k-points, 301 bands, 100 eV screening cutoff): 71 s on 4 vCPUs (Intel Xeon).", "G₀W₀@r²SCAN quasiparticle energies with the basis correction, with their ground state (9 atoms, 48 k-points, 218 bands, 101 eV screening cutoff): 78 s on 4 vCPUs (Intel Xeon).", "Together these used 15 vCPU-minutes."]}}